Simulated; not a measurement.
{"formula": "Ca3Cu4Ga4", "space_group": "I-43m", "property": "orbital make-up of the electronic states", "method": {"name": "r²SCAN, with Löwdin's projections of the states", "program": "our DFT code", "known_error": "In our tests on 61 crystals, our DFT code and VASP agreed within 0.05 eV on a centre and 1 point on a share nine times in ten, but another choice of orbitals often changes a share by 10 to 60% of itself, and typically moves a centre by 0.1 eV, or by 0.3 for an early metal's d and 0.7 for a metal's p."}, "notes": ["Our DFT code projects the states on free atoms' orbitals, made orthogonal by Löwdin's method, and our own script averages over energy, so counts and shares are approximate.", "A shell's centre is the mean energy of the middle 80% of its filled states, over all its element's atoms, and its marks are the means around their 10% and 90% points. Its count includes its share of the bonds, so a formally empty shell has one too.", "Energies are from the Fermi level, and states are counted down to −12 eV, or −17 for Ga 4s and Ga 4p. A shell may have gaps between its marks, so its centre is a mean and needn't be a level. Weight in a distant band can pull a mark far out, and the centre too.", "Densities of states are of both spins, and are converged to about 5%, except beside narrow peaks and in dips. Those at the Fermi level are averaged over about 0.1 eV, so beside a steep edge they take in its tail.", "The rest of the states lies in shells that aren't named, such as most elements' outer s, or in no orbital, as between the atoms. Most metals' empty p shells aren't projected on, so their neighbours' counts and shares take in part of that weight.", "The empty d shell of Ca is projected on for the shares, and not for the counts.", "The d shell of Ca is wide enough to take in part of the neighbours' states, so its weight at the Fermi level can be too high."], "values": {"filled_shells": {"Cu 3d": {"electrons_per_atom": 9.7, "centre_eV": -3.43, "lower_mark_eV": -4.4, "upper_mark_eV": -2.6}, "Ga 4s": {"electrons_per_atom": 1.5, "centre_eV": -6.35, "lower_mark_eV": -8.2, "upper_mark_eV": -2.1}, "Ga 4p": {"electrons_per_atom": 2.9, "centre_eV": -2.24, "lower_mark_eV": -5.2, "upper_mark_eV": -0.3}}, "states_at_the_fermi_level_per_eV_per_atom": 0.48, "mean_states_per_eV_per_atom_in_ranges_from_the_fermi_level": {"−1.5 to 0 eV": 0.45, "−0.3 to 0 eV": 0.47, "0 to 0.3 eV": 0.38, "0 to 1.5 eV": 0.34}, "shares_at_the_fermi_level_percent": {"Ga 4p": 50, "Ca 3d": 29, "Cu 3d": 11, "Ga 4s": 3, "the rest": 7}, "states_at_the_fermi_level_per_eV_per_atom_of_its_element": {"Ca 3d": 0.51, "Cu 3d": 0.15, "Ga 4s": 0.034, "Ga 4p": 0.66}}, "structure": {"cell": {"a": 7.473}, "sites": [["Ca", "6b", 0, 0.5, 0.5], ["Cu", "8c", 0.1225, 0.1225, 0.1225], ["Ga", "8c", 0.3023, 0.3023, 0.3023]], "relaxed_in": "r²SCAN", "starting_structure": "a calculated one from the Alexandria database"}, "ground_state": {"method": "r²SCAN", "program": "our DFT code", "energy_above_hull_meV_per_atom": 30, "magnetic_order": "none"}, "notes_on_the_results": {"notes": ["Within 1.5 eV of the Fermi level the density of states, per eV and atom and averaged over about 0.1 eV, is highest (0.57) at −0.45 eV. It stays above half of that from −2.43 to +0.62 eV, which reaches beyond those 1.5 eV. Within 1.5 eV of the Fermi level it is lowest (0.25) at +0.75 eV."]}, "run_times": {"this_property": ["Our DFT code, r²SCAN single point with density of states, 2 runs (11 atoms, 7×7×7 k-mesh, 13×13×13 k-mesh for the density of states): 20 to 21 s each on 16 vCPUs (AMD EPYC).", "Of these, the runs added for the analysis of the shells (methods run: r²SCAN) used 5.3 vCPU-minutes.", "Of these, the runs added for the analysis of the Fermi level (methods run: r²SCAN) used 5.6 vCPU-minutes.", "A calculation may also rest on runs that weren't added for it."]}}